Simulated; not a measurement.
{"formula": "NaTlZnF6", "space_group": "P-31c", "property": "spin–orbit splittings at the band edges", "method": {"name": "r²SCAN with spin–orbit coupling", "program": "dft", "known_error": "In our tests on 11 semiconductors with no atom heavier than tellurium, r²SCAN's split-off energies were typically 5% under the measured ones (in Carrier and Wei, arXiv:cond-mat/0403409), while its gaps are usually too narrow, and its spin splittings have had only one test against measurement (Sakano et al., arXiv:1205.3005)."}, "notes": ["The bands, and so the gap, were made self-consistent with spin–orbit coupling, with no atom moved.", "The crystal has an inversion, which with time reversal keeps every level twofold, so no band's spins are split.", "Coordinates of k are in the reciprocal axes of the conventional cell.", "The remaining notes are on the crystal's structure and ground state.", "The gap of a halide in r²SCAN is typically 25 to 35% too narrow, by our tests."], "values": {"r²SCAN_gap_without_the_coupling_eV": 3.29, "r²SCAN_gap_with_the_coupling_eV": 3.29, "valence_top_at": "near k = (0.67, −0.33, 0.33)", "conduction_bottom_at": "Γ", "valence_spin_splitting_meV": 0, "valence_spin_splitting_coefficient_α_eV_Å": 0, "conduction_spin_splitting_meV": 0, "conduction_spin_splitting_coefficient_α_eV_Å": 0}, "structure": {"cell": {"a": 5.566, "c": 9.341}, "sites": [["Na", "2b", 0, 0, 0], ["Tl", "2c", "1/3", "2/3", 0.25], ["Zn", "2d", "2/3", "1/3", 0.25], ["F", "12i", 0.0198, 0.3624, 0.6337]], "relaxed_in": "r²SCAN", "starting_structure": "a calculated one from the Alexandria database"}, "ground_state": {"method": "r²SCAN", "program": "dft", "energy_above_hull_meV_per_atom": 34, "magnetic_order": "none"}, "notes_on_the_results": {"notes": ["Without the coupling, neither edge is a threefold level that lies clear of the other bands, so no split-off energy is given."]}, "run_times": {"this_property": ["r²SCAN+SOC single point with band energies (18 atoms, 48 k-points, with a search for the band edges over many further k-points): 15 s on 16 vCPUs (Intel Xeon)."]}}